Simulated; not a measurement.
{"formula": "GaF3", "space_group": "R-3c", "property": "an insulator's optical gap, which is its quasiparticle gap less the exciton's binding", "method": {"name": "G₀W₀ with the Bethe–Salpeter equation, starting from the crystal as relaxed in r²SCAN", "program": "dft", "as_run": ["Optical gap by G₀W₀ and the Bethe–Salpeter equation, in the DFT code, from r²SCAN's states on its structure from r²SCAN. Spin–orbit coupling, phonons and the ions' screening are left out."], "by_quantity": ["optical gap: G₀W₀ and the Bethe–Salpeter equation, for the lowest exciton, which may be dark or indirect"], "in_general": "The lowest singlet exciton's binding energy is taken off G₀W₀'s gap from r²SCAN, which copper can make 1 eV too low. Spin–orbit coupling, phonons and the ions' screening are left out. The result missed 45 measured optical gaps above 3 eV by 0.4 eV on average, against HSE06's 0.8. It was 0.3 eV too high in d⁰ and f⁰ oxides under 5 eV, probably partly because our basis is incomplete, and averaged 0.3 too low above 5 eV. The DFT code calculates the quasiparticle levels and solves the equation. Our own scripts extrapolate both in k-points and basis, subtract the binding from the gap, and use the Wannier–Mott formula for an exciton that is too wide.", "caveats": ["In our tests on seven fluorides this method lay 0.2 to 1.0 eV under the measured optical gap in six, and 1.4 eV over it in K₂SiF₆.", "No parameter was fitted to measurement, but r²SCAN is G₀W₀'s usual start here because it came nearest to measured gaps in tests, which may have included this crystal."]}, "notes": ["Optical gap by G₀W₀ and the Bethe–Salpeter equation, in the DFT code, from r²SCAN's states on its structure from r²SCAN. Spin–orbit coupling, phonons and the ions' screening are left out.", "In our tests on seven fluorides this method lay 0.2 to 1.0 eV under the measured optical gap in six, and 1.4 eV over it in K₂SiF₆."], "structure": {"cell": {"a": 4.937, "c": 13.103}, "sites": [["Ga", "6b", 0, 0, 0], ["F", "18e", 0.3807, 0, 0.25]], "relaxed_in": "r²SCAN", "starting_structure": "a measured one from the Crystallography Open Database"}, "values": {"optical_gap_by_G₀W₀_and_the_Bethe–Salpeter_equation_in_eV": 9.04, "energy_of_the_lowest_direct_exciton_by_G₀W₀_and_the_Bethe–Salpeter_equation_in_eV": 9.08, "excess_of_the_least_direct_gap_over_the_band_gap_by_G₀W₀_before_the_exciton_in_eV": 0.04, "binding_energy_of_the_exciton_that_the_optical_gap_counts_in_eV": 1.15, "band_gap_by_G₀W₀_before_the_exciton_in_eV": 10.19, "is_found_to_have_a_dark_or_weak_lowest_exciton_with_no_bright_line_within_0.4_eV_(counted_as_no_if_its_brightness_isn't_calculated)": false}, "notes_on_the_results": {"notes": ["Band gap by G₀W₀: 10.19 eV, indirect, from a point near k = (0.15, 0.11, 0.04) to Γ. The least direct gap is 10.23 eV, at Γ. Other k-points, in another valley or along a flat band, lie so near an edge in energy that whether the gap is direct is too close to tell. Taken at face value, the valence band is 0.02 eV lower at the zone-boundary point k = (0, 0.5, 1) than at a point near k = (0.15, 0.11, 0.04). Here k is in the reciprocal axes of the conventional cell.", "On r²SCAN's bands, all moved by one shift, the equation binds the lowest singlet exciton by 1.32 eV below the least direct gap, with an electronic permittivity of 2.10 in the random-phase approximation, after numerical corrections to the 1.31 and 1.31 eV that meshes of 125 and 216 k-points give. On G₀W₀'s own levels, by a run on a coarse mesh, that becomes 1.15 eV.", "The lowest singlet (2 states alike) is dark, with an oscillator strength under 0.0001 per nm³. It sets the optical gap all the same, since it can still absorb a little, by itself or with a phonon. The first bright line lies about 216 meV above it.", "Optical gap: 9.04 eV, with a numerical error of about 0.11 eV. The binding energy is taken off the band gap, which lies a little under the least direct one."], "on_the_method": {"uncertainty_of_the_calculation": {"optical gap": "0.11 eV"}}}, "run_times": {"this_calculation": ["G₀W₀@r²SCAN quasiparticle energies with their ground state, 5 runs (8 atoms): from 16 s (2×2×2 k-mesh, 243 bands, 100 eV screening cutoff) to 3.1 min (4×4×4 k-mesh, 243 bands, 100 eV screening cutoff) on 4 vCPUs, summing to 7.6 min.", "G₀W₀@r²SCAN quasiparticle energies with their ground state (8 atoms, 2×2×2 k-mesh, 1,717 bands, 400 eV screening cutoff): 4.8 min on 16 vCPUs (AMD EPYC).", "r²SCAN single point with band energies, 3 runs (8 atoms): from 2 s (100 k-points, bands at 14 k-points) to 10 s (432 k-points, bands at 53 k-points) on 4 vCPUs, summing to 15 s.", "r²SCAN DFPT permittivity and Born charges with their ground state (8 atoms, 5×5×5 k-mesh): 66 s on 4 vCPUs (Intel Xeon).", "BSE@r²SCAN singlet and triplet excitons with their ground state and RPA screening, 5 runs (8 atoms): from 6 s (4×4×4 k-mesh, 15 valence and 2 conduction bands, 74 empty bands in the screening, 50 eV screening cutoff) to 62 s (4×4×4 k-mesh, 18 valence and 8 conduction bands, 242 empty bands in the screening, 110 eV screening cutoff) on 16 vCPUs, summing to 2.3 min.", "BSE@G₀W₀@r²SCAN singlet exciton with its quasiparticle energies and ground state (8 atoms, 5×5×5 k-mesh, 15 valence and 2 conduction bands, 209 empty bands in the screening, 100 eV screening cutoff): 3.6 min on 16 vCPUs (AMD EPYC).", "Together these used 3.5 vCPU-hours."]}}